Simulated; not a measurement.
{"formula": "TiV2Pt9", "space_group": "P4/mmm", "property": "magnetic ground state among collinear orders", "method": {"name": "r²SCAN", "program": "dft", "known_error": "On metals of V to Ni other than oxides and halides in our tests, it told rightly whether a magnet has a net moment or is an antiferromagnet in 82 of 96, made strong magnets' net moments 14% too large on average, and gave moments to 13 of 22 that have no magnetic order. Its competing phases and elements may have used any of our builds. Put on one zero, their energies agreed within 0.13 meV per atom in nine of ten, but about one magnetic run in fifty ended in another state."}, "notes": ["The moments are spins alone, and a site's is that within a sphere whose radius is about 0.4 of its atom's shortest bond.", "A label such as Pt1 counts that element's sites, in the structure's order.", "The values with spin–orbit coupling rest on a further run, with no atom moved and the spins started along c. All the others leave it out.", "The polarisation is averaged over about 0.1 eV.", "Moments that are too large can reverse the polarisation's sign, as they do in iron.", "In our tests r²SCAN made most magnetic metals' net moments too large, a few by over half. A weak moment can be several times too large, and even a large one may not be real."], "caution": "Some of these results are doubtful; see the notes after them.", "values": {"magnetic_order": "ferromagnetic", "kind_of_order_is_decided_in_this_method": true, "net_moment_μB_per_formula_unit": 3.1, "magnetisation_T": 0.2, "site_moments_μB": {"Ti": 0.05, "V": 1.74, "Pt1": -0.06, "Pt2": -0.1, "Pt3": -0.08, "Pt4": -0.06}, "spin_polarisation_at_fermi_level_percent": 51, "with_spin_orbit": {"sizes_of_spin_moments_μB": {"V": 1.73}, "net_spin_moment_μB_per_formula_unit": 3.06}, "without_it_on_the_same_k_points": {"sizes_of_spin_moments_μB": {"V": 1.75}, "net_spin_moment_μB_per_formula_unit": 3.02}, "list_of_orders": [{"order": "parallel spins", "energy_meV_per_magnetic_atom": 0}, {"order": "spins opposed in none of the V–V pairs at 3.86 Å, none at 3.91 Å and all at 7.87 Å", "energy_meV_per_magnetic_atom": 6.3}, {"order": "spins opposed in none of the V–V pairs at 3.86 Å, 1/4 at 3.91 Å and none at 7.87 Å", "energy_meV_per_magnetic_atom": 39}, {"order": "spins opposed in all of the V–V pairs at 3.86 Å, none at 3.91 Å and none at 7.87 Å", "energy_meV_per_magnetic_atom": 55}]}, "structure": {"cell": {"a": 3.908, "c": 11.727}, "sites": [["Ti", "1a", 0, 0, 0], ["V", "2g", 0, 0, 0.3356], ["Pt", "1c", 0.5, 0.5, 0], ["Pt", "2e", 0, 0.5, 0.5], ["Pt", "2h", 0.5, 0.5, 0.3332], ["Pt", "4i", 0, 0.5, 0.1661]], "relaxed_in": "r²SCAN", "starting_structure": "a calculated one from the Alexandria database"}, "ground_state": {"method": "r²SCAN", "program": "dft", "energy_above_hull_meV_per_atom": 0}, "notes_on_the_results": {"notes": ["By their coarse meshes of k-points, the list's energies can be several meV off.", "This is the lowest state found from 14 collinear starts. The list's distances and energies, per V, are from rougher runs with fewer k-points, on the structure relaxed from parallel spins. With the full k-points, and relaxed only where that promised a gain, the best other state lies 6.8 meV per V higher. The list leaves out further states, from +55 up."]}}